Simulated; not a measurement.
{"reaction": "[BCl2(OtBu)]2 → 2 BCl2(OtBu)", "what": "Splitting the dimer of (tert-butoxy)dichloroborane, in the gas", "ligands": {"OtBu": "tert-butoxo"}, "about": "Each species is calculated as one uncharged molecule in vacuum, in its lowest form found, whatever its form in a real solid, liquid or vapour. Molecules are chosen to fill series, and some have never been made.", "series": ["Splitting the dimer of MCl2(OtBu), in the gas", "Splitting the dimer of B(OtBu)Z2, in the gas", "Splitting the dimer of BCl2Z, in the gas"], "method": {"program": "The DFT code, in Gaussian basis sets, with all electrons and scalar relativity (X2C).", "structures": "Shapes, conformers and spins were searched with the learned potential OrbMol-v2. The lowest few of each spin were then relaxed in PBE0-D3(BJ), which also gave the harmonic vibrations. That used x2c-TZVPPall on C and H, and the energies' basis on other atoms.", "energies": "Single points on those structures, each with a search for lower electronic states, in x2c-TZVPPall (quadruple zeta from K on) with added diffuse functions, and with no counterpoise correction. Open shells are unrestricted, and so is a singlet where that lowers it. Each species has the spin that is lowest in ωB97M-V, which is the main method. ωB97M(2) is a double hybrid.", "CCSD(T)": "On restricted Hartree–Fock orbitals, in x2c-TZVPPall, plus MP2's change on going to x2c-QZVPPall with added diffuse functions. Hf to Hg instead have cc-pwCVTZ-PP and cc-pwCVQZ-PP, with core potentials. The valence is correlated, with any shells just under it, and the rest is frozen. It isn't extrapolated to a complete basis.", "thermal_terms": "An ideal gas at 1 bar, of rigid rotors with PBE0-D3(BJ)'s unscaled harmonic vibrations. The entropy of modes under about 100 cm⁻¹ is damped by Grimme's formula. Only one conformer counts, so entropies and free energies of floppy molecules are rough. All the methods share these terms, and the spin–orbit shift.", "charges_and_bond_orders": "Intrinsic charges and spin populations come from the DFT code's own form of intrinsic atomic orbitals, and bond orders are Wiberg–Mayer indices in similar orbitals.", "spin_orbit_coupling": "Only degenerate radicals' first-order lowering is counted, from their PBE0 orbitals, or for a free atom from the DFT code's built-in PBE atom."}, "check_against_measurements": "This reaction counts as unchecked, as the check had too few cases like it. On 20 measured enthalpies of splitting dimers (halides of Li, Na, K, Al, Ga, In, Sn and Fe, and Al2Me6), ωB97M-V is off by a mean of 5 kJ/mol (3.1%), and passes the marks that were set beforehand.", "check_of_the_search": "Of 139 random reactions that were searched again, with 2.5 times the effort and other random starts, 0 of 263 species and 2 of 32 saddles came out over 4 kJ/mol lower. The largest fall in a barrier was 41 kJ/mol (13%). The reaction enthalpies moved by a mean of 0.1 kJ/mol (0.04%). That leaves out 1 whose repeat hadn't ended.", "products_less_reactants": {"enthalpy_at_298_K_kJ_per_mol": {"ωB97M-V": 53.5, "PBE0-D3(BJ)": 45.5, "r²SCAN-D4": 36.4, "ωB97M(2)": 48.2, "CCSD(T)": 49.4}, "agreement": "The 5 values agree on its sign. They span 17 kJ/mol, or 32% of ωB97M-V's.", "its_parts_kJ_per_mol": {"ωB97M-V electronic energy": 59.0, "spin–orbit shift": 0.0, "PBE0-D3(BJ) zero-point energy": -7.3, "heating to 298 K": 1.8}, "PBE0-D3(BJ)_entropy_at_298_K_J_per_mol_K": 229, "ωB97M-V_Gibbs_energy_at_1_bar_kJ_per_mol": {"298 K": -15, "500 K": -62, "700 K": -107}, "D3(BJ)_dispersion's_part_of_PBE0's_value_kJ_per_mol": 41.1}, "ceilings_on_the_rate": {"method": "A rough ceiling, as no path was searched: the equilibrium constant, times the rate at which the two products would rejoin if every collision of hard spheres 5 Å across did so, and at most kT/h. A barrier to rejoining, a change of spin or the need to line up makes the real rate lower, perhaps by powers of ten. It's the forward rate alone, in the high-pressure limit, so a small molecule at a reactor's pressure can be far slower, and a surface far faster. The rates aren't checked against measurements, and an error of 10 kJ/mol changes one 8-fold at 300 °C. The methods share their entropies, whose error can be tenfold too, and isn't in the spread.", "200 °C": "In every method it's at the cap that kT/h sets, 10^13.0 per s, so the energies don't limit it.", "300 °C": "In every method it's at the cap that kT/h sets, 10^13.1 per s, so the energies don't limit it.", "400 °C": "In every method it's at the cap that kT/h sets, 10^13.1 per s, so the energies don't limit it."}, "species": [{"species": "[BCl2(OtBu)]2", "name": "(tert-butoxy)dichloroborane dimer", "formula": "C8H18B2Cl4O2", "spin": "singlet", "starts_relaxed": {"by the learned potential": 64, "by DFT, until clearly higher": 3}, "in_PBE0-D3(BJ)": {"bonds_to_the_centre": [{"ligand": "Cl", "count": 4, "distances_Å": {"B–Cl": 1.815}, "bond_order": 1.0, "relaxed_force_constant_N_per_m": 251, "ligand's_intrinsic_charge_e": -0.18}, {"ligand": "OtBu", "count": 2, "binds": "bridging", "distances_Å": {"B–O": [1.51, 1.51]}, "sum_of_those_bonds'_orders": 1.42, "ligand's_intrinsic_charge_e": 0.03}], "angles_degrees": {"Cl–B–Cl": [112], "Cl–B–O": [114], "O–B–O": [87]}, "distance_between_the_centres_Å": 2.194, "bond_order_between_the_centres": 0.03, "centre's_charge_e": {"intrinsic": 0.33, "Bader": 2.2}, "dipole_moment_D": 0.0, "highest_filled_level_eV": -8.25, "orbital_gap_eV": 8.01, "zero_point_energy_kJ_per_mol": 708.3, "entropy_at_298_K_J_per_mol_K": 578, "strongest_harmonic_infrared_bands_[cm⁻¹,km/mol]": [[853, 453], [916, 412], [952, 227], [961, 924], [1405, 102]], "atoms_Å": "B 0.000 0.000 0.000; Cl -1.135 1.219 0.721; Cl 1.126 -0.706 1.236; C 2.319 1.379 -2.779; C 1.464 1.706 -1.575; C 0.497 2.834 -1.869; C 2.317 2.007 -0.362; O 0.696 0.471 -1.254; H 1.709 1.127 -3.646; H 2.912 2.261 -3.025; H 2.995 0.551 -2.571; H 1.079 3.727 -2.105; H -0.133 3.049 -1.009; H -0.136 2.599 -2.722; H 2.908 2.898 -0.574; H 1.704 2.207 0.517; H 2.993 1.183 -0.140; B 0.010 -0.556 -2.123; Cl 1.145 -1.776 -2.844; Cl -1.115 0.150 -3.359; C -2.319 -1.931 0.647; C -1.455 -2.262 -0.549; C -0.489 -3.388 -0.243; C -2.298 -2.569 -1.767; O -0.685 -1.027 -0.868; H -1.715 -1.674 1.518; H -2.912 -2.812 0.893; H -2.994 -1.104 0.430; H -1.071 -4.283 -0.016; H 0.153 -3.600 -1.096; H 0.133 -3.152 0.618; H -2.891 -3.460 -1.554; H -1.679 -2.773 -2.640; H -2.973 -1.746 -1.998"}}, {"species": "BCl2(OtBu)", "name": "(tert-butoxy)dichloroborane", "formula": "C4H9BCl2O", "spin": "singlet", "starts_relaxed": {"by the learned potential": 32, "by DFT, until clearly higher": 1}, "in_PBE0-D3(BJ)": {"bonds_to_the_centre": [{"ligand": "Cl", "count": 2, "distances_Å": {"B–Cl": 1.768}, "bond_order": 1.11, "relaxed_force_constant_N_per_m": 314, "ligand's_intrinsic_charge_e": -0.12}, {"ligand": "OtBu", "count": 1, "distances_Å": {"B–O": 1.324}, "bond_order": 1.24, "relaxed_force_constant_N_per_m": 700, "ligand's_intrinsic_charge_e": -0.11}], "angles_degrees": {"Cl–B–Cl": [117], "Cl–B–O": [117, 126]}, "centre's_charge_e": {"intrinsic": 0.34, "Bader": 2.18}, "dipole_moment_D": 3.06, "highest_filled_level_eV": -8.6, "orbital_gap_eV": 8.29, "zero_point_energy_kJ_per_mol": 350.5, "entropy_at_298_K_J_per_mol_K": 404, "strongest_harmonic_infrared_bands_[cm⁻¹,km/mol]": [[943, 390], [1210, 156], [1396, 100], [1425, 611], [3145, 53]], "atoms_Å": "B 0.000 0.000 0.000; Cl 1.261 0.243 -1.215; Cl -1.225 1.258 0.139; C 2.112 -1.841 1.395; C 0.708 -2.234 0.972; C 0.701 -3.033 -0.318; C 0.015 -3.005 2.080; O -0.103 -1.042 0.812; H 2.629 -1.294 0.608; H 2.688 -2.739 1.621; H 2.078 -1.222 2.292; H 1.202 -2.498 -1.124; H -0.324 -3.251 -0.622; H 1.219 -3.980 -0.162; H -0.017 -2.411 2.994; H -1.008 -3.248 1.791; H 0.550 -3.933 2.285"}}], "notes_on_the_results": {"remarks": ["The dimer is bridged by 2 OtBu."]}, "run_times": ["search over shapes, conformers and spins, with the learned potential OrbMol-v2, 2 runs (17 to 34 atoms): 104 to 655 s each on 4 vCPUs (AMD EPYC).", "PBE0-D3(BJ) relaxations and vibrations, in the DFT code (34 atoms): 618 s on 16 vCPUs (AMD EPYC).", "single points in four functionals, with PBE0's charges and bond orders, in the DFT code (34 atoms): 253 s on 16 vCPUs (AMD EPYC).", "PBE0-D3(BJ) relaxations and vibrations, in the DFT code (17 atoms): 166 s on 8 vCPUs (AMD EPYC).", "single points in four functionals, with PBE0's charges and bond orders, in the DFT code (17 atoms): 103 s on 8 vCPUs (AMD EPYC).", "CCSD(T) in a triple-zeta basis, and MP2 in a quadruple-zeta one, in the DFT code (34 atoms): 78 s on one H200.", "CCSD(T) in a triple-zeta basis, and MP2 in a quadruple-zeta one, in the DFT code (17 atoms): 333 s on 16 vCPUs (AMD EPYC)."]}